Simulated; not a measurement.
{"formula": "TiO2", "space_group": "Pbcn", "property": "Seebeck coefficient against doping and temperature", "of": {"carriers": "holes"}, "method": {"name": "Boltzmann equation at a constant relaxation time, on r²SCAN's bands with spin–orbit coupling", "program": "The DFT code and BoltzTraP2 26.3.1"}, "notes": ["BoltzTraP2 interpolated the bands from 350 k-points that symmetry leaves distinct, and misses further points near the edges by about 2 meV.", "Each mass is that of one parabolic band with as many holes and the same conductivity or Seebeck coefficient.", "The values without an axis are for grains of all orientations side by side.", "While one sign of carrier conducts, the coefficient depends on how the relaxation time changes with energy, and not on its length. The second set of values has scattering in proportion to the density of states, which in doped crystals missed measurements by more, nearly always falling short, and sometimes had the wrong sign.", "Doping only moves the Fermi level in the static crystal's bands, which is crude at 10²¹ per cm³. Phonon drag and polarons are left out, and whether the crystal can be so doped or so heated isn't calculated.", "The remaining notes are on the crystal's structure and ground state.", "A real form can lie above another if it is made at high pressure or temperature. DFT can also misrank two forms, as r²SCAN puts rutile above anatase, and hcp Co above bcc.", "In a wide-gap oxide of Ti, V, Nb, Ta, Mo or W, the gap in r²SCAN is typically 0 to 15% below the measured edge of absorption, by our tests."], "caution": "Some of these results are doubtful; see the notes after them.", "values": {"net_doping_per_cm3": [1e+18, 1e+19, 1e+20, 1e+21], "seebeck_coefficient_microvolt_per_K": {"300 K": [646, 449, 260, 112], "600 K": [773, 575, 379, 201], "900 K": [844, 646, 449, 259]}, "seebeck_coefficient_with_scattering_by_density_of_states_microvolt_per_K": {"300 K": [550, 354, 172, 45], "600 K": [672, 474, 280, 108], "900 K": [747, 549, 352, 167]}, "seebeck_coefficient_by_axis_microvolt_per_K": {"a": {"300 K": [635, 438, 252, 113], "600 K": [770, 572, 376, 200], "900 K": [839, 640, 443, 253]}, "b": {"300 K": [667, 470, 277, 110], "600 K": [777, 579, 382, 200], "900 K": [852, 654, 457, 268]}, "c": {"300 K": [671, 473, 279, 110], "600 K": [781, 583, 386, 205], "900 K": [856, 658, 460, 271]}}, "conductivity_over_relaxation_time_1e18_per_ohm_m_s": {"300 K": [0.017, 0.17, 1.6, 13], "600 K": [0.012, 0.12, 1.2, 11], "900 K": [0.0097, 0.097, 0.96, 9.1]}, "conductivity_over_relaxation_time_by_axis_1e18_per_ohm_m_s": {"a": {"300 K": [0.035, 0.34, 3.3, 26], "600 K": [0.024, 0.24, 2.4, 21], "900 K": [0.019, 0.19, 1.9, 17]}, "b": {"300 K": [0.0064, 0.064, 0.65, 6.0], "600 K": [0.0052, 0.052, 0.52, 4.7], "900 K": [0.0042, 0.042, 0.41, 3.9]}, "c": {"300 K": [0.0093, 0.093, 0.94, 8.8], "600 K": [0.0077, 0.077, 0.77, 7.0], "900 K": [0.0063, 0.063, 0.63, 6.0]}}, "fermi_level_below_the_valence_band_top_eV": {"300 K": [-0.12, -0.06, 0.0, 0.09], "600 K": [-0.33, -0.21, -0.09, 0.05], "900 K": [-0.56, -0.38, -0.2, -0.01]}, "conductivity_mass_in_electron_masses": {"300 K": [1.7, 1.7, 1.7, 2.1], "600 K": [2.3, 2.3, 2.3, 2.6], "900 K": [2.9, 2.9, 2.9, 3.1]}, "seebeck_mass_in_electron_masses": {"300 K": [3.3, 3.3, 3.4, 4.1], "600 K": [4.4, 4.4, 4.4, 4.9], "900 K": [5.0, 5.0, 5.1, 5.3]}, "highest_power_factor_over_relaxation_time_1e10_W_per_m_K2_s": {"300 K": 17, "600 K": 45, "900 K": 61}, "doping_at_that_power_factor_per_cm3": {"300 K": 9e+20, "600 K": 1e+21, "900 K": 1e+21}, "seebeck_coefficient_at_that_power_factor_microvolt_per_K": {"300 K": 117, "600 K": 201, "900 K": 259}, "gap_of_these_bands_eV": 3.05}, "structure": {"cell": {"a": 4.545, "b": 5.513, "c": 4.894}, "sites": [["Ti", "4c", 0, 0.1757, 0.25], ["O", "8d", 0.2289, 0.1182, 0.5808]], "relaxed_in": "r²SCAN", "starting_structure": "a measured one from the Crystallography Open Database"}, "ground_state": {"method": "r²SCAN", "program": "dft", "energy_above_hull_meV_per_atom": 8, "magnetic_order": "none"}, "notes_on_the_results": {"notes": ["The bands have a gap of 3.05 eV, against a gap of 3.05 eV without spin–orbit coupling.", "Within 0.3 eV of their top, the valence bands have maxima at Γ (one valley), at Γ (one valley, 0.02 eV lower) and at a point near k = (0.5, 0.18, 0) (2 valleys, shared by 2 bands, 0.23 eV lower). Here k is in the reciprocal axes of the conventional cell. Valleys with a barrier of under 15 meV between them count as one.", "The highest power factor is sought among the dopings of 10¹⁷ to 10²¹ per cm³ that give the coefficient the carriers' own sign, and leave the Fermi level within 0.5 eV of the gap. At 600 and 900 K it is still rising at one of those limits.", "The remaining notes are on the crystal's structure and ground state.", "The crystal lies 8 meV per atom above another structure of this formula, a measured one (COD 7206075) in space group I4_1/amd."], "on_the_method": {"known_error": "In our only tests with gaps over 1 eV in r²SCAN, on three oxides and TiCoSb, whose gaps reach 2.2 eV, it fell short of all 14 measured coefficients, typically by a third."}}, "run_times": {"this_property": ["r²SCAN+SOC single point with band energies, 3 runs (12 atoms, 72 k-points): from 12 s (bands at 63 k-points) to 21 s (bands at 246 k-points) on 16 vCPUs (AMD EPYC), summing to 46 s.", "BoltzTraP2, band interpolation and Boltzmann transport (12 atoms, 19 bands, 350 irreducible k-points): 12 s on 4 vCPUs (AMD EPYC).", "BoltzTraP2, band interpolation and search for valleys (12 atoms, 19 bands, 350 irreducible k-points): 4 s on 4 vCPUs (AMD EPYC).", "Together these used 13 vCPU-minutes."]}}